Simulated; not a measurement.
{"series": "A free film of polar orthorhombic (Pca2₁) ZrO2 with (010) faces, 8 layers of cations thick, bare", "what_changes": "the strain", "about": "These values are gathered from the members' own records, and the series may have further members that aren't given here. A pair of members is compared in the methods that have both. The methods disagree on it if two put it in opposite orders, each by more than any stated margin, and it's otherwise too close to tell if one is within that margin. Signs are counted likewise. A percentage is null where the mean size is within the margin. Agreement between methods doesn't show that they're right.", "quantities": [{"quantity": "the mean surface energy of its two faces, in J/m²", "methods_and_checks": ["Single points, in VASP unless another code is named, on r²SCAN+rVV10 structures that the learned potential PET-MAD searched, at 0 K with static nuclei. One-shot HSE06 is HSE06's energy and levels on r²SCAN+rVV10's orbitals, without self-consistency. r²SCAN+rVV10's bare surface energies, as means over Wulff shapes, against 17 measured on oxides, nearly all by calorimetry on powders: 28% off on average (our mark is 25%), and 7 are too large in size; the changes between them are 79% off (mark 50%), and 37 of 49 go the right way. This missed our marks. The measurements disagree too: monoclinic ZrO2 has 3.45 J/m² by its heat of solution (Radha et al., 2009), and 1.93 by that of adsorbing water (Drazin and Castro, 2015). r²SCAN+rVV10's shifts of the outer atoms, against 18 from diffraction on TiO2, Al2O3, MgO and ZnO: 64% off on average (our mark is 40%), and 12 are too large in size; 16 of 18 have the right sign. This missed our marks. A search with twice the effort, from another seed, found a lower form, by over 0.02 J/m², in 0 of 40 bare films that keep their phase. The largest gain was 0.00 J/m², or 0% of their mean surface energy. The records give the forms so found, but a film with no such start may have missed as much."], "members": [{"member": "at its crystal's own lattice", "note": "A film that we count as having left this phase is 0.12 J/m² lower in r²SCAN+rVV10. Any faces with which it leaves its phase are passed over, so its faces needn't be those that it has at other thicknesses.", "r²SCAN+rVV10": 2.093, "r²SCAN": 1.862, "PBEsol": 1.709, "LDA": 1.928, "one-shot HSE06": 1.749, "HSE06": 1.747}, {"member": "with its lattice free", "note": "It isn't the lowest form, as even at the crystal's own lattice a film that we count as having left this phase lies 0.11 J/m² lower in r²SCAN+rVV10.", "r²SCAN+rVV10": 2.082, "r²SCAN": 1.846, "PBEsol": 1.7, "LDA": 1.929, "one-shot HSE06": 1.733, "HSE06": 1.73}], "agreement": {"margin": 0.02, "all methods": {"on_each_member's_sign": {"agree": 2, "disagree": 0}, "on_each_pair's_order": {"agree": 0, "disagree": 0, "too_close_to_tell": 1}}, "r²SCAN against r²SCAN+rVV10": {"on_each_member's_sign": {"agree": 2, "disagree": 0}, "on_each_pair's_order": {"agree": 0, "disagree": 0, "too_close_to_tell": 1}, "mean_difference": -0.233, "mean_absolute_difference_as_percent_of_the_mean_size": 11.2, "mean_absolute_difference_in_changes_between_members_as_percent_of_their_mean_size": null}, "PBEsol against r²SCAN+rVV10": {"on_each_member's_sign": {"agree": 2, "disagree": 0}, "on_each_pair's_order": {"agree": 0, "disagree": 0, "too_close_to_tell": 1}, "mean_difference": -0.383, "mean_absolute_difference_as_percent_of_the_mean_size": 18.3, "mean_absolute_difference_in_changes_between_members_as_percent_of_their_mean_size": null}, "LDA against r²SCAN+rVV10": {"on_each_member's_sign": {"agree": 2, "disagree": 0}, "on_each_pair's_order": {"agree": 0, "disagree": 0, "too_close_to_tell": 1}, "mean_difference": -0.159, "mean_absolute_difference_as_percent_of_the_mean_size": 7.6, "mean_absolute_difference_in_changes_between_members_as_percent_of_their_mean_size": null}, "one-shot HSE06 against r²SCAN+rVV10": {"on_each_member's_sign": {"agree": 2, "disagree": 0}, "on_each_pair's_order": {"agree": 0, "disagree": 0, "too_close_to_tell": 1}, "mean_difference": -0.346, "mean_absolute_difference_as_percent_of_the_mean_size": 16.6, "mean_absolute_difference_in_changes_between_members_as_percent_of_their_mean_size": null}, "HSE06 against r²SCAN+rVV10": {"on_each_member's_sign": {"agree": 2, "disagree": 0}, "on_each_pair's_order": {"agree": 0, "disagree": 0, "too_close_to_tell": 1}, "mean_difference": -0.349, "mean_absolute_difference_as_percent_of_the_mean_size": 16.7, "mean_absolute_difference_in_changes_between_members_as_percent_of_their_mean_size": null}}}, {"quantity": "the film's energy over the compound's usual crystal, in meV per cation", "methods_and_checks": ["Single points, in VASP unless another code is named, on r²SCAN+rVV10 structures that the learned potential PET-MAD searched, at 0 K with static nuclei. One-shot HSE06 is HSE06's energy and levels on r²SCAN+rVV10's orbitals, without self-consistency. r²SCAN+rVV10's bare surface energies, as means over Wulff shapes, against 17 measured on oxides, nearly all by calorimetry on powders: 28% off on average (our mark is 25%), and 7 are too large in size; the changes between them are 79% off (mark 50%), and 37 of 49 go the right way. This missed our marks. The measurements disagree too: monoclinic ZrO2 has 3.45 J/m² by its heat of solution (Radha et al., 2009), and 1.93 by that of adsorbing water (Drazin and Castro, 2015). r²SCAN+rVV10's shifts of the outer atoms, against 18 from diffraction on TiO2, Al2O3, MgO and ZnO: 64% off on average (our mark is 40%), and 12 are too large in size; 16 of 18 have the right sign. This missed our marks. A search with twice the effort, from another seed, found a lower form, by over 0.02 J/m², in 0 of 40 bare films that keep their phase. The largest gain was 0.00 J/m², or 0% of their mean surface energy. The records give the forms so found, but a film with no such start may have missed as much."], "members": [{"member": "at its crystal's own lattice", "note": "A film that we count as having left this phase is 0.12 J/m² lower in r²SCAN+rVV10. Any faces with which it leaves its phase are passed over, so its faces needn't be those that it has at other thicknesses.", "r²SCAN+rVV10": 472.6, "r²SCAN": 439.5, "PBEsol": 409.9, "LDA": 443.5, "one-shot HSE06": 428.3, "HSE06": 428.1}, {"member": "with its lattice free", "note": "It isn't the lowest form, as even at the crystal's own lattice a film that we count as having left this phase lies 0.11 J/m² lower in r²SCAN+rVV10.", "r²SCAN+rVV10": 470.2, "r²SCAN": 436.2, "PBEsol": 407.9, "LDA": 443.6, "one-shot HSE06": 424.9, "HSE06": 424.6}], "agreement": {"margin": 3.0, "all methods": {"on_each_member's_sign": {"agree": 2, "disagree": 0}, "on_each_pair's_order": {"agree": 0, "disagree": 0, "too_close_to_tell": 1}}, "r²SCAN against r²SCAN+rVV10": {"on_each_member's_sign": {"agree": 2, "disagree": 0}, "on_each_pair's_order": {"agree": 0, "disagree": 0, "too_close_to_tell": 1}, "mean_difference": -33.6, "mean_absolute_difference_as_percent_of_the_mean_size": 7.1, "mean_absolute_difference_in_changes_between_members_as_percent_of_their_mean_size": null}, "PBEsol against r²SCAN+rVV10": {"on_each_member's_sign": {"agree": 2, "disagree": 0}, "on_each_pair's_order": {"agree": 0, "disagree": 0, "too_close_to_tell": 1}, "mean_difference": -62.5, "mean_absolute_difference_as_percent_of_the_mean_size": 13.3, "mean_absolute_difference_in_changes_between_members_as_percent_of_their_mean_size": null}, "LDA against r²SCAN+rVV10": {"on_each_member's_sign": {"agree": 2, "disagree": 0}, "on_each_pair's_order": {"agree": 0, "disagree": 0, "too_close_to_tell": 1}, "mean_difference": -27.8, "mean_absolute_difference_as_percent_of_the_mean_size": 5.9, "mean_absolute_difference_in_changes_between_members_as_percent_of_their_mean_size": null}, "one-shot HSE06 against r²SCAN+rVV10": {"on_each_member's_sign": {"agree": 2, "disagree": 0}, "on_each_pair's_order": {"agree": 0, "disagree": 0, "too_close_to_tell": 1}, "mean_difference": -44.8, "mean_absolute_difference_as_percent_of_the_mean_size": 9.5, "mean_absolute_difference_in_changes_between_members_as_percent_of_their_mean_size": null}, "HSE06 against r²SCAN+rVV10": {"on_each_member's_sign": {"agree": 2, "disagree": 0}, "on_each_pair's_order": {"agree": 0, "disagree": 0, "too_close_to_tell": 1}, "mean_difference": -45.0, "mean_absolute_difference_as_percent_of_the_mean_size": 9.6, "mean_absolute_difference_in_changes_between_members_as_percent_of_their_mean_size": null}}}, {"quantity": "the film's gap, in eV", "methods_and_checks": ["Single points, in VASP unless another code is named, on r²SCAN+rVV10 structures that the learned potential PET-MAD searched, at 0 K with static nuclei. One-shot HSE06 is HSE06's energy and levels on r²SCAN+rVV10's orbitals, without self-consistency. The crystals' ionisation energies in HSE06, one-shot or self-consistent, against 9 from photoemission on oxides and GaN: 7% off on average (our mark is 10%), and 3 are too large in size; the changes between them are 71% off (mark 50%), and 24 of 27 go the right way. This missed our marks. A search with twice the effort, from another seed, found a lower form, by over 0.02 J/m², in 0 of 40 bare films that keep their phase. The largest gain was 0.00 J/m², or 0% of their mean surface energy. The records give the forms so found, but a film with no such start may have missed as much. One-shot gaps are wider than self-consistent ones by 10% in TiO2, 32% in CeO2, and within 5% of them in our other compounds that had both."], "members": [{"member": "at its crystal's own lattice", "note": "A film that we count as having left this phase is 0.12 J/m² lower in r²SCAN+rVV10. Any faces with which it leaves its phase are passed over, so its faces needn't be those that it has at other thicknesses.", "r²SCAN+rVV10": 4.12, "one-shot HSE06": 5.27, "HSE06": 5.17}, {"member": "with its lattice free", "note": "It isn't the lowest form, as even at the crystal's own lattice a film that we count as having left this phase lies 0.11 J/m² lower in r²SCAN+rVV10.", "r²SCAN+rVV10": 4.11, "one-shot HSE06": 5.25, "HSE06": 5.15}], "agreement": {"margin": 0.05, "all methods": {"on_each_member's_sign": {"agree": 2, "disagree": 0}, "on_each_pair's_order": {"agree": 0, "disagree": 0, "too_close_to_tell": 1}}, "one-shot HSE06 against r²SCAN+rVV10": {"on_each_member's_sign": {"agree": 2, "disagree": 0}, "on_each_pair's_order": {"agree": 0, "disagree": 0, "too_close_to_tell": 1}, "mean_difference": 1.14, "mean_absolute_difference_as_percent_of_the_mean_size": 27.8, "mean_absolute_difference_in_changes_between_members_as_percent_of_their_mean_size": null}, "HSE06 against r²SCAN+rVV10": {"on_each_member's_sign": {"agree": 2, "disagree": 0}, "on_each_pair's_order": {"agree": 0, "disagree": 0, "too_close_to_tell": 1}, "mean_difference": 1.04, "mean_absolute_difference_as_percent_of_the_mean_size": 25.4, "mean_absolute_difference_in_changes_between_members_as_percent_of_their_mean_size": null}}}, {"quantity": "the crystal's ionisation energy through the film's faces, as their mean, in eV", "methods_and_checks": ["Single points, in VASP unless another code is named, on r²SCAN+rVV10 structures that the learned potential PET-MAD searched, at 0 K with static nuclei. One-shot HSE06 is HSE06's energy and levels on r²SCAN+rVV10's orbitals, without self-consistency. The crystals' ionisation energies in HSE06, one-shot or self-consistent, against 9 from photoemission on oxides and GaN: 7% off on average (our mark is 10%), and 3 are too large in size; the changes between them are 71% off (mark 50%), and 24 of 27 go the right way. This missed our marks. A search with twice the effort, from another seed, found a lower form, by over 0.02 J/m², in 0 of 40 bare films that keep their phase. The largest gain was 0.00 J/m², or 0% of their mean surface energy. The records give the forms so found, but a film with no such start may have missed as much. One-shot gaps are wider than self-consistent ones by 10% in TiO2, 32% in CeO2, and within 5% of them in our other compounds that had both."], "members": [{"member": "at its crystal's own lattice", "note": "A film that we count as having left this phase is 0.12 J/m² lower in r²SCAN+rVV10. Any faces with which it leaves its phase are passed over, so its faces needn't be those that it has at other thicknesses.", "r²SCAN+rVV10": 7.6, "one-shot HSE06": 8.35, "HSE06": 8.35}, {"member": "with its lattice free", "note": "It isn't the lowest form, as even at the crystal's own lattice a film that we count as having left this phase lies 0.11 J/m² lower in r²SCAN+rVV10.", "r²SCAN+rVV10": 7.67, "one-shot HSE06": 8.42, "HSE06": 8.43}], "agreement": {"margin": 0.05, "all methods": {"on_each_member's_sign": {"agree": 2, "disagree": 0}, "on_each_pair's_order": {"agree": 1, "disagree": 0}}, "one-shot HSE06 against r²SCAN+rVV10": {"on_each_member's_sign": {"agree": 2, "disagree": 0}, "on_each_pair's_order": {"agree": 1, "disagree": 0}, "mean_difference": 0.75, "mean_absolute_difference_as_percent_of_the_mean_size": 9.8, "mean_absolute_difference_in_changes_between_members_as_percent_of_their_mean_size": 0.0}, "HSE06 against r²SCAN+rVV10": {"on_each_member's_sign": {"agree": 2, "disagree": 0}, "on_each_pair's_order": {"agree": 1, "disagree": 0}, "mean_difference": 0.755, "mean_absolute_difference_as_percent_of_the_mean_size": 9.9, "mean_absolute_difference_in_changes_between_members_as_percent_of_their_mean_size": 14.3}}}, {"quantity": "the polar shift in the film's middle, as a percentage of the crystal's", "methods_and_checks": ["Single points, in VASP unless another code is named, on r²SCAN+rVV10 structures that the learned potential PET-MAD searched, at 0 K with static nuclei. One-shot HSE06 is HSE06's energy and levels on r²SCAN+rVV10's orbitals, without self-consistency. It hasn't been checked against measurements. A search with twice the effort, from another seed, found a lower form, by over 0.02 J/m², in 0 of 40 bare films that keep their phase. The largest gain was 0.00 J/m², or 0% of their mean surface energy. The records give the forms so found, but a film with no such start may have missed as much."], "members": [{"member": "at its crystal's own lattice", "note": "A film that we count as having left this phase is 0.12 J/m² lower in r²SCAN+rVV10. Any faces with which it leaves its phase are passed over, so its faces needn't be those that it has at other thicknesses.", "r²SCAN+rVV10": 103.0}, {"member": "with its lattice free", "note": "It isn't the lowest form, as even at the crystal's own lattice a film that we count as having left this phase lies 0.11 J/m² lower in r²SCAN+rVV10.", "r²SCAN+rVV10": 101.0}]}]}